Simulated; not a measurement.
{"formula": "Pt7BiSb2", "space_group": "I4/mmm", "property": "Bader charges", "method": {"name": "r²SCAN, with Bader's analysis of the density", "program": "our DFT code", "known_error": "In our tests on over 100 crystals, our DFT code's and VASP's mean charges of an element differed by 0.01 e in the median, and by about 0.3 e at most, in perchlorates, where our DFT code's match a calculation with all the electrons."}, "notes": ["Sites are numbered by element in the order of the structure's list, and are given only where an element's atoms differ by 0.05 e or more.", "A Bader charge is not an oxidation state: in a salt it's usually smaller, and in an alloy it also counts how the atoms share the space.", "Our own script averages the atoms' charges, and gives any maximum of the density on a bond between two like atoms of a non-metal or metalloid to those atoms.", "Electrons between the atoms, as in an electride, count as an atom's unless the density has a maximum there.", "The values leave out spin–orbit coupling."], "values": {"mean_charges_e": {"Pt": -0.44, "Bi": 1.0, "Sb": 1.04}, "charges_of_unlike_sites_e": {"Pt1": -0.47, "Pt2": -0.47, "Pt3": -0.42}, "mean_basin_volumes_Å3": {"Pt": 19.6, "Bi": 17.0, "Sb": 16.5}}, "structure": {"cell": {"a": 3.975, "c": 23.687}, "sites": [["Pt", "2a", 0, 0, 0], ["Pt", "4d", 0, 0.5, 0.25], ["Pt", "8g", 0, 0.5, 0.0956], ["Bi", "2b", 0, 0, 0.5], ["Sb", "4e", 0, 0, 0.1709]], "relaxed_in": "r²SCAN", "starting_structure": "a calculated one from the Alexandria database"}, "ground_state": {"method": "r²SCAN", "program": "our DFT code", "energy_above_hull_meV_per_atom": 65, "magnetic_order": "none"}, "run_times": {"this_property": ["Our DFT code, r²SCAN single point with Bader charges (10 atoms, 675 k-points): 22 s on 4 vCPUs (AMD EPYC)."]}}